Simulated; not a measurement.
{"formula": "Ag2CO3", "space_group": "P2_1/m", "property": "band gap", "method": {"name": "HSE06, without phonons or spin–orbit coupling, but for the values that name the coupling", "program": "dft", "known_error": "In our tests on 80 compounds of Cu or Ag, HSE06 missed the measured gap by 0.35 eV on average, and was usually too narrow."}, "notes": ["HSE06's band edges were sought on its k-mesh, at points where the ground state's bands lie at or near their edges, and where its own levels pointed to a narrower gap. So a place that symmetry doesn't fix is usually taken from those bands, and is only rough.", "Coordinates of k are in the reciprocal axes of the conventional cell."], "structure": {"cell": {"a": 3.181, "b": 9.642, "c": 4.905, "beta": 93.65}, "sites": [["Ag", "4f", 0.2363, 0.0716, 0.2007], ["C", "2e", 0.7977, 0.25, 0.7146], ["O", "2e", -0.0256, 0.25, 0.9601], ["O", "4f", 0.2897, 0.6348, 0.4069]], "relaxed_in": "r²SCAN", "starting_structure": "a calculated one from the Alexandria database"}, "values": {"band_gap_eV": 1.88, "gap_type": "indirect", "valence_top_at": "zone-boundary point k = (0, 0, 0.5)", "conduction_bottom_at": "Γ", "least_direct_gap_eV": 2.65, "least_direct_gap_at": "near k = (0.07, 0, 0.21)", "band_gap_with_spin_orbit_eV": 1.88}, "measured": ["The measured optical gap is 2.36 eV, from a Tauc plot for an indirect gap, at an unstated temperature, by diffuse reflectance, on a powder, taken here to be of the form with space group P2_1/m (Zhou et al., ACS Omega, 2021).", "A measured optical gap includes the effect of vibrations, which usually narrow it, by as much as 1 eV in the widest gaps. The exciton's binding lowers it too, and only some calculations include that. It can lie above a calculated one where the gap is indirect or forbidden, or where it is read from a Tauc plot, which depends on the kind of transition that is assumed.", "Measured: band gap 2.5 eV (monoclinic)."], "ground_state": {"method": "r²SCAN", "program": "dft", "energy_above_hull_meV_per_atom": 0, "band_gap_eV": 0.81, "magnetic_order": "none"}, "notes_on_the_results": {"notes": ["Spin–orbit coupling doesn't change the gap in r²SCAN on this structure, and so is taken not to change HSE06's."]}, "run_times": {"this_property": ["HSE06 single point with band energies (12 atoms, 108 k-points, bands at 8 k-points): 23 s on 16 vCPUs (AMD EPYC).", "r²SCAN+SOC single point with band energies (12 atoms, 96 k-points, with a search for the band edges over many further k-points): 12 s on 16 vCPUs (AMD EPYC).", "Together these used 9.3 vCPU-minutes.", "Of these, the runs added for a study of the band edges with spin–orbit coupling (methods run: r²SCAN+SOC) used 3.2 vCPU-minutes.", "A calculation may also rest on runs that weren't added for it."]}}